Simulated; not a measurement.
{"formula": "ThNF", "space_group": "R-3m", "property": "infrared spectrum", "method": {"name": "r²SCAN, from the harmonic vibrations at Γ and the Born charges", "program": "dft", "known_error": "In our tests of r²SCAN on 200 measured infrared and Raman lines of 41 crystals, half of the frequencies were within 1.6% and nine in ten within 7%, soft ones worst, but no intensity was compared with a measurement."}, "notes": ["By symmetry, the optical modes are 3A1g + 3Eg, seen in Raman spectra alone; and 2A2u + 2Eu, seen in infrared spectra alone.", "Only a few kinds of bond are examined in naming a mode's motion, so it may also stretch others.", "The lines are at their harmonic, transverse frequencies. Stability away from Γ wasn't calculated. Intensities are areas, averaged over directions and for a mole of the formula as it's written. A relative one has the largest as 100, and is null where symmetry forbids the line. Brackets give the direction of the field that is absorbed. Only the main shares of the kinetic energy are given.", "The values leave out spin–orbit coupling.", "The remaining notes are on the crystal's structure and ground state.", "The gap in r²SCAN is typically 20 to 30% too narrow, by our tests."], "values": {"infrared_active_lines": 4, "strongest_line_cm-1": 405, "its_intensity_km_per_mol": 1808, "total_intensity_km_per_mol": 3184, "highest_polar_longitudinal_frequency_cm-1": 629, "lines": [{"frequency_cm-1": 99, "symmetry": "Eg", "relative_intensity": null, "raman_active": true, "kinetic_energy": "Th 99%"}, {"frequency_cm-1": 170, "symmetry": "A1g", "relative_intensity": null, "raman_active": true, "kinetic_energy": "Th 90%"}, {"frequency_cm-1": 207, "symmetry": "Eu (⊥ c)", "relative_intensity": 39, "raman_active": false, "kinetic_energy": "F 88%"}, {"frequency_cm-1": 210, "symmetry": "A2u (∥ c)", "relative_intensity": 26, "raman_active": false, "kinetic_energy": "F 85%"}, {"frequency_cm-1": 267, "symmetry": "Eg", "relative_intensity": null, "raman_active": true, "kinetic_energy": "F 95%"}, {"frequency_cm-1": 301, "symmetry": "A1g", "relative_intensity": null, "raman_active": true, "kinetic_energy": "F 91%"}, {"frequency_cm-1": 405, "symmetry": "Eu (⊥ c)", "relative_intensity": 100, "raman_active": false, "kinetic_energy": "N 92%", "motion": "stretches Th–N"}, {"frequency_cm-1": 459, "symmetry": "Eg", "relative_intensity": null, "raman_active": true, "kinetic_energy": "N 96%", "motion": "stretches Th–N"}, {"frequency_cm-1": 495, "symmetry": "A1g", "relative_intensity": null, "raman_active": true, "kinetic_energy": "N 97%", "motion": "stretches Th–N"}, {"frequency_cm-1": 560, "symmetry": "A2u (∥ c)", "relative_intensity": 12, "raman_active": false, "kinetic_energy": "N 90%", "motion": "stretches Th–N"}]}, "structure": {"cell": {"a": 4.008, "c": 20.323}, "sites": [["Th", "6c", 0, 0, 0.2387], ["N", "6c", 0, 0, 0.1223], ["F", "6c", 0, 0, 0.3681]], "relaxed_in": "r²SCAN", "starting_structure": "a calculated one from the Materials Project"}, "ground_state": {"method": "r²SCAN", "program": "dft", "energy_above_hull_meV_per_atom": 0, "magnetic_order": "none"}, "notes_on_the_results": {"notes": ["The Born charges, as means over directions and each element's atoms, are 5.02 for Th, −3.30 for N and −1.72 for F. A line's dipole needn't follow from the mean Born charges, since their principal values run from −3.83 to −2.22 for N and from −2.19 to −1.49 for F."]}, "run_times": {"this_property": ["r²SCAN DFPT Γ-point phonons, permittivity and Born charges with their ground state (6 atoms, 196 k-points, further k-points of its own for the field's response): 20 s on 16 vCPUs (Intel Xeon)."]}}